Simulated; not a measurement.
{"fragment": "CH2CHCHO", "formula": "C3H4O", "face": "Ni(111)", "about": "Part of a network of reactions for the thermal atomic layer deposition of Ni on itself. The slab was cut from the crystal at rev-vdW-DF2's lattice (a = 3.497 Å), and is 6.1 Å thick, with its lowest 50% of atoms held. It's a magnet in rev-vdW-DF2, with up to 0.7 μB on an atom, and the learned potentials that proposed its structures take no spin. In rev-vdW-DF2's tests of this slab with Cl, CO and an adatom, a finer k-mesh than the energies' moved an energy of adsorption by up to 0.01 eV (0.8%), a wider cell (where the site was the same) by 0.007 eV (0.4%), and more held layers by 0.01 eV (0.6%), where the percentages are of those energies' mean size. r²SCAN+rVV10 makes the clean slab a stronger magnet than rev-vdW-DF2 does (0.81 μB an atom against 0.65), and can stand apart on it: counted from CH₄ and H₂, it puts a C atom 0.48 eV higher, against at most 0.13 on the pure metals without spin.", "method": "Plane-wave PAW DFT. rev-vdW-DF2 made the structures and vibrations, from starts that learned potentials proposed, and r²SCAN+rVV10, optB88-vdW and RPBE are single points on those structures. optB88-vdW is close kin to rev-vdW-DF2, so their agreement shows little, and RPBE has no dispersion, so it binds large fragments too weakly. A star marks what is adsorbed. Each fragment is alone in its cell on a clean face, where a film that grows is crowded and rough. Energies are electronic, with no zero-point energy unless they say so. The slab is Ni64, with its lowest 32 atoms held, in a cell of 0.85 nm² by 22.5 Å, with a dipole correction. Its k-mesh is 2×2 shifted for structures and 3×3 shifted for energies, which are extrapolated from a Gaussian smearing of 0.2 eV. Each energy had a search for lower electronic states. rev-vdW-DF2's also tested for a magnet, and the other methods have spin only where it found one. Free molecules and solids were relaxed in rev-vdW-DF2 too, in cells and meshes of their own, and each method has one cutoff for them and the slab. Atoms count as bonded within 1.22 times the sum of their covalent radii plus 0.1 Å, and hollows of different stacking aren't told apart. Wavenumbers are with the slab held still, so by the reduced mass the stretch of a bond to one of its atoms is too low, by up to about half where that atom is much the lighter.", "search": "The learned potential PET-MAD relaxed 112 starts, which were made by docking it at random sites. It then tried 64 changes to the lowest. Another learned potential relaxed 144 more starts. DFT relaxed 5 of the proposed structures.", "known_errors": ["Against 9 binding energies of H, O and small molecules on Ru, Rh and Ir, derived from measurements, the mean absolute error was 0.33 eV (29% of the mean size) in rev-vdW-DF2, 0.49 (43%) in r²SCAN+rVV10, 0.33 (29%) in optB88-vdW and 0.29 (25%) in RPBE. In rev-vdW-DF2, all of them were too strong. RPBE's error is mostly that of NH₃ and two alkanes, which it binds too weakly or not at all. In rev-vdW-DF2, 7 differences between them of over 0.2 eV (0.61 on average) were 25% off, and 100% had the right sign. So rev-vdW-DF2 missed our pass mark (0.2 eV and 25%, with differences under 50% off and 85% right in sign). Trends between faces are barely tested. No measured case had a halogen, a precursor or a large ligand, or was on Mo or a compound.", "A random 75 early fragments were searched again, about three times as hard and from another seed. In rev-vdW-DF2 that found a state over 0.1 eV lower (3% of a mean formation energy) in 6 of them, by at most 0.8 eV. The larger ones among them had had about 50 to 65 starts on PET-MAD, where later ones have 112."], "adsorption_energy_eV": {"reaction": "CH2CHCHO(g) → CH2CHCHO*", "rev-vdW-DF2": -1.84, "r²SCAN+rVV10": -2.25, "optB88-vdW": -1.78, "RPBE": -0.49, "range": "1.76 eV, 111% of their mean size (0.47 eV without RPBE)", "signs": "agree"}, "formation_energy_eV": {"reaction": "3 CH4(g) + H2O(g) → CH2CHCHO* + 5 H2(g)", "rev-vdW-DF2": 2.75, "r²SCAN+rVV10": 2.9, "optB88-vdW": 2.7, "RPBE": 4.35, "range": "1.65 eV, 52% of their mean size (0.20 eV without RPBE)", "signs": "agree"}, "desorption": {"about": "Whole, by detailed balance with an ideal gas, assuming that every collision sticks with no barrier, on 15 sites a nm². It may react sooner. The adsorbate's atoms vibrate harmonically on a rigid slab, with imaginary modes and those under 50 cm⁻¹ raised to that, which understates the entropy of what is loosely bound.", "°C": [200, 300, 400], "rev-vdW-DF2_zero_point_change_on_adsorbing_eV": 0.03, "free_energy_of_adsorption_at_10_Pa_eV": {"rev-vdW-DF2": [-0.44, -0.16, 0.12], "r²SCAN+rVV10": [-0.86, -0.58, -0.3], "optB88-vdW": [-0.39, -0.11, 0.17]}, "log10_rate_constant_per_s": {"rev-vdW-DF2": [-0.7, 2.6, 4.9], "r²SCAN+rVV10": [-5.2, -1.1, 1.7], "optB88-vdW": [-0.1, 3.0, 5.3], "range": [5.1, 4.1, 3.6]}, "unbound_at_this_structure_or_too_weakly_bound_for_a_rate_in": ["RPBE"]}, "in_rev-vdW-DF2": {"bonded": "C to 1 Ni (×3); O to 2 Ni", "bonds_to_the_slab_Å": {"C1–Ni(s)": [1.97], "C4–Ni(s)": [2.21], "C6–Ni(s)": [2.0], "O8–Ni(s)": [2.0, 2.04]}, "own_bonds_Å": {"C1–H2": 1.09, "C1–H3": 1.1, "C1–C4": 1.44, "C4–H5": 1.09, "C4–C6": 1.43, "C6–H7": 1.1, "C6–O8": 1.35}, "bader_charge_e": -0.57, "bader_charges_e": {"C1": -0.13, "H2": 0.04, "H3": 0.04, "C4": -0.1, "H5": 0.06, "C6": 0.49, "H7": 0.06, "O8": -1.03}, "work_function_eV": {"clean": 5.33, "with_it": 4.66}, "d_band_centre_of_the_bonded_atoms_when_clean_eV": -1.46, "moment_of_the_cell_μB": {"clean": 41.45, "with_it": 40.64}, "largest_move_of_a_slab_atom_Å": 0.13, "wavenumbers_cm-1": "70 122 159 270 300 329 410 508 620 692 800 843 906 931 1014 1125 1180 1326 1366 1416 2976 2989 3034 3059", "poses_and_their_eV_above_it_on_the_structures_mesh": [["C to 1 Ni (×3); O to 2 Ni", 0.0], ["C to 1 Ni (×2); C to 2 Ni; O to 2 Ni", 0.07], ["C to 2 Ni; C to 1 Ni (×2); O to 1 Ni", 0.12], ["C to 2 Ni; C to 1 Ni; C to 3 Ni; O to 1 Ni", 0.22]], "structure_Å": "C1 0.00 0.00 2.07; H2 0.72 -0.68 2.54; H3 0.16 1.05 2.33; C4 -1.37 -0.46 2.06; H5 -1.58 -1.47 2.42; C6 -2.51 0.40 1.94; H7 -3.44 0.12 2.44; O8 -2.37 1.72 1.65; Ni(s) 0.15 -0.24 0.12; Ni(s) -2.35 -0.32 0.08; Ni(s) -1.12 1.97 0.06; Ni(s) -3.59 1.94 0.08"}, "run_times": ["a search for a fragment's poses with the learned potential PET-MAD (72 atoms): 481 s on 16 vCPUs (AMD EPYC).", "relaxations with a learned potential, and not DFT (72 atoms): 22 s on one shared H100.", "rev-vdW-DF2 relaxation of a slab, 6 runs (64 to 72 atoms): 78 to 326 s each on 16 vCPUs (AMD EPYC, Intel Xeon).", "rev-vdW-DF2 single point on a slab, with a search for lower electronic states, 4 runs (64 to 72 atoms): 145 to 362 s each on 16 vCPUs (AMD EPYC, Intel Xeon).", "r²SCAN+rVV10 single point on a slab, with a search for lower electronic states, 2 runs (64 to 72 atoms): 550 to 985 s each on 16 vCPUs (Intel Xeon).", "optB88-vdW single point on a slab, with a search for lower electronic states, 2 runs (64 to 72 atoms): 158 to 186 s each on 16 vCPUs (AMD EPYC).", "RPBE single point on a slab, with a search for lower electronic states, 2 runs (64 to 72 atoms): 260 to 316 s each on 16 vCPUs (Intel Xeon).", "rev-vdW-DF2 force constants of an adsorbate by finite differences in the DFT code, 2 runs (72 atoms): 750 to 1,062 s each on 16 vCPUs (Intel Xeon)."]}